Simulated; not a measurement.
{"formula": "SrSeO3", "space_group": "P1", "property": "band gap", "method": {"name": "HSE06, without phonons or spin–orbit coupling, but for the values that name the coupling", "program": "dft", "known_error": "In our tests on crystals other than halides to which it gave 4 to 6 eV, HSE06 missed 14 measured band gaps by 0.4 eV on average, nearly always too narrow, and 28 edges of absorption by as much, either way."}, "notes": ["Coordinates of k are in the reciprocal axes of the conventional cell."], "values": {"band_gap_eV": 5.79, "gap_type": "indirect, but nearly direct", "valence_top_at": "zone-boundary point k = (0, 0, 0.5)", "conduction_bottom_at": "zone-boundary point k = (0.5, 0.5, −0.5)", "least_direct_gap_eV": 5.81, "least_direct_gap_at": "zone-boundary point k = (0.5, 0.5, −0.5)", "band_gap_with_spin_orbit_eV": 5.79}, "structure": {"cell": {"a": 5.666, "b": 9.453, "c": 12.168, "alpha": 111.78, "beta": 90.5, "gamma": 89.98}, "sites": [["Sr", "1a", 0, 0, 0], ["Sr", "1a", 0.0171, 0.6605, 0.1503], ["Sr", "1a", 0.0355, 0.9779, 0.4983], ["Sr", "1a", 0.4668, 0.9896, 0.7603], ["Sr", "1a", 0.4926, 0.3104, 0.0854], ["Sr", "1a", 0.5264, 0.0254, 0.2701], ["Se", "1a", 0.0111, 0.7523, 0.6544], ["Se", "1a", 0.0334, 0.3017, 0.268], ["Se", "1a", 0.4642, 0.2394, 0.5548], ["Se", "1a", 0.5195, 0.7834, 0.9842], ["Se", "1a", 0.5309, 0.7005, 0.3278], ["Se", "1a", 0.9825, 0.2705, 0.8669], ["O", "1a", 0.0755, 0.4345, 0.2086], ["O", "1a", 0.1028, 0.8334, 0.7978], ["O", "1a", 0.2128, 0.1918, 0.9179], ["O", "1a", 0.2413, 0.172, 0.1886], ["O", "1a", 0.2414, 0.7939, 0.5839], ["O", "1a", 0.2667, 0.1742, 0.4404], ["O", "1a", 0.2817, 0.8294, 0.0745], ["O", "1a", 0.3022, 0.8166, 0.3244], ["O", "1a", 0.3763, 0.1362, 0.6359], ["O", "1a", 0.5442, 0.5837, 0.1825], ["O", "1a", 0.5401, 0.9404, 0.948], ["O", "1a", 0.7098, 0.1492, 0.4838], ["O", "1a", 0.7496, 0.8289, 0.0835], ["O", "1a", 0.7565, 0.1852, 0.9123], ["O", "1a", 0.7666, 0.8153, 0.3323], ["O", "1a", 0.785, 0.2046, 0.1957], ["O", "1a", 0.8158, 0.8837, 0.6425], ["O", "1a", 0.9756, 0.4505, 0.9619]], "relaxed_in": "r²SCAN", "starting_structure": "a calculated one from the Alexandria database"}, "ground_state": {"method": "r²SCAN", "program": "dft", "energy_above_hull_meV_per_atom": 35, "band_gap_eV": 4.8, "magnetic_order": "none"}, "notes_on_the_results": {"notes": ["Spin–orbit coupling doesn't change the gap in r²SCAN on this structure, and so is taken not to change HSE06's.", "The remaining notes are on the crystal's structure and ground state.", "The crystal lies 35 meV per atom above another structure of this formula, a measured one (COD 2213989) in space group P2_1/m."]}, "run_times": {"this_property": ["HSE06 single point with band energies (30 atoms, 12 k-points, bands at 6 k-points): 1.8 min on 32 vCPUs (Intel Xeon).", "r²SCAN+SOC single point with band energies (30 atoms, 16 k-points, with a search for the band edges over many further k-points): 7.1 min on 16 vCPUs (Intel Xeon).", "Together these used 2.8 vCPU-hours.", "Of these, the runs added for a study of the band edges with spin–orbit coupling (methods run: r²SCAN+SOC) used 1.9 vCPU-hours.", "A calculation may also rest on runs that weren't added for it."]}}